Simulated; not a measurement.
{"formula": "MgCoRhGe", "space_group": "F-43m", "property": "a calculation that gave no result", "of": {"calculation": "magnetocrystalline anisotropy", "settings": {"functional": "r2SCAN", "self-consistent": false}}, "method": {"name": "magnetocrystalline anisotropy, for the crystal as relaxed in r²SCAN", "program": "dft"}, "notes": ["The remaining notes are on the crystal's structure and ground state.", "r²SCAN puts the magnetic metals Cr, Fe and Co too low in energy beside many of their compounds, so one that has been made can seem unstable, most of all where that element is among its competing phases.", "r²SCAN can give a metal moments that are too large, or that the real one lacks, and can choose the wrong order."], "caution": "The crystal's structure or ground state is in some doubt; see the notes after the results.", "structure": {"cell": {"a": 5.966}, "sites": [["Mg", "4a", 0, 0, 0], ["Co", "4c", 0.25, 0.25, 0.25], ["Rh", "4d", 0.75, 0.75, 0.75], ["Ge", "4b", 0.5, 0.5, 0.5]], "relaxed_in": "r²SCAN", "starting_structure": "a calculated one from the Open Quantum Materials Database"}, "ground_state": {"method": "r²SCAN", "program": "dft", "energy_above_hull_meV_per_atom": 126, "magnetic_order": "antiferromagnetic"}, "notes_on_the_results": {"notes": ["The anisotropy is not settled, since the spins' response to spin–orbit coupling comes out unstable. An unstable response may be the method's fault, or the calculated collinear order may be no minimum.", "The remaining notes are on the crystal's structure and ground state.", "In its magnetic order, a distortion strains the crystal by up to 1.4%, which is averaged out in the structure that is given."]}, "run_times": {"this_calculation": ["r²SCAN single point with force-theorem magnetic anisotropy (16 atoms, 6×6×6 k-mesh, spin-polarised): 2.1 min on 16 vCPUs (Intel Xeon).", "pymatgen, Ewald sums of magnetic dipoles: 1 s on 4 vCPUs (AMD EPYC).", "r²SCAN single point with force-theorem magnetic anisotropy, stopped by an error, 3 runs (16 atoms, 6×6×6 k-mesh, 12×12×12 k-mesh for the non-self-consistent bands, spin-polarised): 6.3 to 9.4 min each on 16 vCPUs (Intel Xeon), summing to 23 min.", "Together these used 6.8 vCPU-hours."]}}